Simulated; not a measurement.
{"formula": "Sm3FeAlS7", "space_group": "P6_3", "property": "surface energy and band edges", "of": {"face": "(0 0 0 1)", "terminations": ["S (out of 4 S), with Fe at 0.22 Å and 3 Sm at 1.33 Å beneath it as cut", "Al, with 3 S (out of 4 S) at 0.92 Å and 3 S at 2.12 Å beneath it as cut"]}, "method": {"name": "r²SCAN on a slab", "program": "our DFT code"}, "notes": ["The cut isn't flat, but goes round some atoms.", "The cut breaks 7.2 Sm–S (2.86 to 3.06 Å), 3.6 Fe–S (2.47 to 2.52 Å) and 2.4 Al–S (2.23 Å) bonds per nm², for the two new faces together.", "The slab's two sides differ, so its energy and stress are their means, and any pair of numbers is in the order of the terminations.", "The slab is bare and stoichiometric. A learned potential (PET-OMat) chose its cut and starting positions, from which r²SCAN relaxed it, with its middle held.", "The remaining notes are on the crystal's structure and ground state.", "Sm is calculated as trivalent, with its 4f electrons held in the core, so their moment and levels are left out. Its PAW file is pslibrary's, regenerated with an added f projector that was set by agreement with VASP.", "Sm's empty 4f level may really lie below the conduction band, and narrow the gap.", "r²SCAN can choose the wrong magnetic order, or give one to a crystal that really has none."], "caution": "Some of these results are doubtful; see the notes after them.", "structure": {"cell": {"a": 9.79, "c": 6.169}, "sites": [["Sm", "6c", 0.1528, 0.377, 0], ["Fe", "2a", 0, 0, 0.3202], ["Al", "2b", "1/3", "2/3", 0.4231], ["S", "2b", "1/3", "2/3", 0.784], ["S", "6c", 0.0935, 0.5714, 0.2738], ["S", "6c", 0.0985, 0.2347, 0.5797]], "relaxed_in": "r²SCAN", "starting_structure": "a calculated one from the Materials Project", "slab": {"atoms": 72, "thickness_A": 18.5, "surface_cell": {"a": 9.74, "b": 9.8, "gamma": 60.4}}}, "values": {"mean_surface_energy_J_per_m2": null, "ionisation_energy_eV": null, "electron_affinity_eV": null}, "ground_state": {"method": "r²SCAN", "program": "our DFT code", "energy_above_hull_meV_per_atom": 3, "magnetic_order_without_4f_moments": "antiferromagnetic"}, "notes_on_the_results": {"notes": ["The slab, or the cell that it's set against, may not have kept the crystal's state of spins and orbitals, since the slab has under a quarter of that cell's gap. So its figures are unreliable, and none is given as a value.", "The remaining notes are on the crystal's structure and ground state.", "A distortion to a lower symmetry strains the crystal by up to 0.5% and shifts atoms by up to 0.04 Å, which is averaged out in the structure that is given.", "Without a U, the gap in r²SCAN of a compound with moments on an open d shell can be several times too narrow."], "on_the_method": {"known_error": "None applies, since it gives no value."}}, "run_times": {"this_property": ["The learned potential PET-OMat, first guess at the structure, which DFT may not use (24 atoms): 11 s on 4 vCPUs (AMD EPYC).", "The learned potential PET-OMat, screening and relaxations of candidate slabs, 4 runs: from 99 s (at most 96 atoms, 1 face) to 9.2 min (at most 96 atoms, 13 faces) on 16 vCPUs (AMD EPYC), summing to 18 min.", "Our DFT code, r²SCAN relaxation in a fixed cell, 7 runs (spin-polarised, cell with vacuum): from 1.9 min (48 atoms, 12 k-points, 5 steps) to 12 min (72 atoms, 9 k-points, 14 steps) on 16 vCPUs (AMD EPYC), summing to 37 min.", "Our DFT code, r²SCAN relaxation in a fixed cell (120 atoms, 16 k-points, spin-polarised, cell with vacuum, 8 steps): 13 min on 32 vCPUs (AMD EPYC).", "Our DFT code, r²SCAN single point, 19 runs (spin-polarised): from 36 s (24 atoms, 54 k-points) to 19 min (72 atoms, 36 k-points, cell with vacuum) on 16 vCPUs (AMD EPYC), summing to 2.0 h.", "Our DFT code, r²SCAN single point, 3 runs (120 atoms, 30 k-points, spin-polarised, cell with vacuum): 16 to 20 min each on 32 vCPUs (AMD EPYC), summing to 53 min.", "Our DFT code, r²SCAN single point with band energies, 3 runs (spin-polarised): from 24 s (24 atoms, 20 k-points, bands at 1 k-point) to 4.9 min (72 atoms, 15 k-points, bands at 17 k-points, cell with vacuum) on 16 vCPUs (AMD EPYC), summing to 6.0 min.", "Our DFT code, r²SCAN single point with band energies (120 atoms, 30 k-points, bands at 14 k-points, spin-polarised, cell with vacuum): 17 min on 32 vCPUs (AMD EPYC).", "Our DFT code, HSE06 single point with band energies (24 atoms, 20 k-points, bands at 2 k-points, spin-polarised): 32 min on 16 vCPUs (AMD EPYC).", "Our DFT code, HSE06 single point, with its SCF unconverged, 2 runs (48 atoms, 6 k-points, spin-polarised, cell with vacuum): 11 to 25 min each on 16 vCPUs (AMD EPYC).", "Our DFT code, HSE06 single point, unfinished, 2 runs (spin-polarised, cell with vacuum): 5.0 h (48 atoms, 9 k-points) and 5.0 h (72 atoms, 6 k-points) on 32 vCPUs (AMD EPYC).", "Together these used 432 vCPU-hours.", "These runs were for 5 cuts of its faces together."]}}